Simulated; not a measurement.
{"formula": "CaZrSi2O7", "space_group": "C2", "property": "point defect", "of": {"defect": "Li on Ca's site"}, "method": {"name": "HSE06 supercell at one k-point, with the atoms held where r²SCAN left them after a search in PBEsol, and corrected for its size", "program": "VASP 6.6.1, with our DFT code for the band gap and the permittivities, and pydefect 0.10.1 for the correction", "known_error": "Only two deep acceptors' levels were checked, which were 0.06 and 0.13 eV deeper than measured; it binds localised holes less deeply than our study in r²SCAN, by up to 2 eV in the widest gaps."}, "notes": ["Charges from +1 to −1 were calculated, in a supercell of 88 atoms whose images lie 10.5 Å apart. There, at one mean-value k-point, away from Γ, VASP relaxed ten defect structures with PBEsol, and then, with r²SCAN, the best at each charge that the defect held. A relaxation stops, often at its first step in the second functional, once it is predicted to gain under 4 meV more in the first or 8 meV in the second, and that gain is counted. One that runs out of steps may have up to 50 meV left. The size correction (after Kumagai and Oba) uses a static permittivity of 8.8 to 15.3 by axis.", "Only the nearest neighbours are listed, so longer bonds may be left out.", "The remaining notes are on the crystal's structure and ground state.", "The gap in r²SCAN is typically 20 to 30% too narrow, by our tests."], "caution": "Some of these results are doubtful; see the notes after them.", "structure": {"cell": {"a": 6.855, "b": 8.675, "c": 4.69, "beta": 101.52}, "sites": [["Ca", "2a", 0, 0, 0], ["Zr", "2a", 0, 0.6084, 0], ["Si", "4c", 0.2132, 0.2858, 0.4186], ["O", "2b", 0, 0.2338, 0.5], ["O", "4c", 0.1247, 0.7929, 0.2802], ["O", "4c", 0.1909, 0.4469, 0.2366], ["O", "4c", 0.235, 0.6464, 0.7872]], "relaxed_in": "r²SCAN", "starting_structure": "a measured one from the Crystallography Open Database"}, "values": {"host_band_gap_eV": 6.59, "stable_charges": [0, -1], "further_charges_may_be_stable": true, "transition_levels": [{"charges": "0/-1", "above_valence_band_eV": 0.75, "below_conduction_band_eV": 5.84}]}, "ground_state": {"method": "r²SCAN", "program": "our DFT code", "energy_above_hull_meV_per_atom": 9, "magnetic_order": "none"}, "notes_on_the_results": {"notes": ["VASP then ran HSE06 on two of the defect's structures and on the perfect cell, with the atoms held. Those are the states that were stable in r²SCAN or might become so, and the hybrid hasn't tested any other charge. The valence-band top is the perfect cell's highest level, moved by r²SCAN's step from its k-point to the true top, and the gap of 6.6 eV is HSE06's by our DFT code.", "As the Fermi level rises through the gap, the defect's charge goes from 0 to −1. (0/−1) lies 0.75 eV above the valence-band top and 5.84 eV below the conduction-band bottom. No positive state was found to be stable in the gap (but no starting structure put a second hole into the first one's distortion).", "Counting from the valence-band top, the study from r²SCAN's energies, in the same gap, has (0/−1) at 1.49 eV. That study's energy at a charge of 0 isn't plain r²SCAN's, whose self-interaction tends to spread a carrier. The trapped hole's energy is taken from its orbital, as calculated in the same structure without that carrier.", "At a charge of −1, it has 5 O at 2.11 to 2.72 Å, where Ca had 6 O at 2.28 to 2.62 Å (of which 1 O is now 2.94 Å away). At a charge of 0, with one unpaired electron and 76% of the atoms' spin on one O, it has 5 O at 2.02 to 2.76 Å, where Ca had 6 O at 2.28 to 2.62 Å (of which 1 O is now 2.90 Å away).", "With self-interaction taken out, the study in r²SCAN traps a hole 1.49 eV from the valence-band top, at a charge of 0. Methods can differ by half an eV or more on such a carrier, even on one structure.", "HSE06 often makes so wide a gap too narrow, by a few tenths of an eV or, in the widest, by over 2 eV, so levels may lie further from one edge or both than is given, and one just inside the true gap may be missed."]}, "run_times": {"this_property": ["Our DFT code, r²SCAN single point (11 atoms, 75 k-points): 9 s on 4 vCPUs (AMD EPYC).", "Our DFT code, HSE06 single point with band energies (11 atoms, 36 k-points, bands at 3 k-points): 34 s on 16 vCPUs (AMD EPYC).", "Our DFT code, r²SCAN single point with band energies (11 atoms, 144 k-points, bands at 4 k-points): 11 s on 4 vCPUs (AMD EPYC).", "Our DFT code, r²SCAN DFPT Γ-point phonons, permittivity and Born charges with their ground state (11 atoms, 75 k-points, further k-points of its own for the field's response): 24 s on 16 vCPUs (AMD EPYC).", "pydefect, finite-size charge corrections, 19 runs: 2 to 3 s each on 4 vCPUs (AMD EPYC), summing to 42 s.", "Its runs, timed or not, include those on the perfect crystal, and the semilocal search for the defect's structures."]}}